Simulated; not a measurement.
{"formula": "CaPd2SbH", "space_group": "Cmcm", "property": "optical response and colour of a metal", "method": {"name": "r²SCAN", "program": "dft", "known_error": "In our tests on 21 metals, its reflectance near 633 nm missed the measured one by 4 percentage points in the median, but by 19 to 28 in copper, TiN and AuAl₂, and in an earlier test by 38 in VN."}, "notes": ["The spectrum is that of independent particles, without local fields or spin–orbit coupling. The free electrons' damping isn't calculated, but taken as 0.1 eV. The transitions between bands are smeared by 0.1 eV, and their lifetimes, which would smooth peaks and dips, are left out.", "A reflectance is a flat surface's at normal incidence, and the colour is that of its mirror reflection in daylight. They and ε are means over polarisations. The film is free-standing and has that mean ε, and the sunlight is AM1.5G. The sphere is far smaller than the wavelength, and a value for a range is a mean over photon energy. The dip is the lowest clear local minimum from 390 to 750 nm, and its place is only rough.", "The lowest plasmon is taken as the first energy at which ε₁ rises through zero with an ε₂ under 2, or under 5 if that zero is sharp. The strongest peak of energy loss can lie far higher. Over 8 eV ε₁ often grazes zero, so the plasmon can be many eV wide, and another zero could have counted. Its energy hasn't been tested against measurement."], "values": {"unscreened_plasma_energy_of_free_electrons_eV": 4.0, "least_unscreened_plasma_energy_over_polarisations_eV": 2.98, "polarisation_of_plasmon_and_onset": "along a", "lowest_plasmon_eV": 13.53, "interband_onset_eV": null, "reflectance_percent": {"450 nm": 33, "550 nm": 32, "633 nm": 34, "650 nm": 34}, "permittivity_at_633_nm": {"ε1": 2.3, "ε2": 8.5}, "dip_in_reflectance": {"wavelength_nm": 550, "reflectance_percent": 32}, "interband_ε2": {"0.5 eV": 21, "0.75 eV": 17, "1 eV": 16, "1.25 eV": 12, "1.5 eV": 8.2, "2 eV": 8.1, "3 eV": 9.1, "5 eV": 5.2}, "colour_CIELAB": {"L*": 64, "a*": 1, "b*": -1, "C*": 2}, "sunlight_absorbed_by_an_opaque_piece_percent": 54, "daylight_through_a_10_nm_film_percent": 47, "width_of_hyperbolic_range_eV": 0.0, "absorption_of_a_small_sphere_in_water_um2_per_um3": {"400 to 700 nm": 17, "700 to 1350 nm": 12}, "mean_interband_ε2_from_800_to_2500_nm": 14}, "structure": {"cell": {"a": 4.1, "b": 11.364, "c": 7.507}, "sites": [["Ca", "4c", 0, 0.452, 0.25], ["Pd", "8f", 0, 0.1508, 0.0536], ["Sb", "4c", 0, 0.7308, 0.25], ["H", "4a", 0, 0, 0]], "relaxed_in": "r²SCAN", "starting_structure": "a calculated one from the Alexandria database"}, "ground_state": {"method": "r²SCAN", "program": "dft", "energy_above_hull_meV_per_atom": 7, "magnetic_order": "none"}, "notes_on_the_results": {"notes": ["The free electrons' plasma energy is 4.00 eV (4.8 along a, 3.0 along b and 4.1 along c). The plasmon is given for light polarised along a, where the crystal conducts best. That polarisation's ε₁ first rises through zero at 1.74 eV, but with an ε₂ of 3.8 that is too damped to count as a plasmon. With such a loss a zero counts only if its width is under a fifth of its energy, and this one's width is 0.44 eV. The lowest zero that is sharp, or has little loss, is the plasmon at 13.53 eV.", "Up to 8 eV, the mean ε₂ of the transitions between bands has a local peak of 12 at 3.4 eV. For light polarised along a, the ε₂ of the transitions between bands is already over 1 at 0.3 eV, the lowest energy that is looked at, so no onset is given. A clear window, in which it stays under 1 just above the plasmon, is looked for only where the plasmon lies under 5 eV.", "At 633 nm, by axis, ε is 2.9 + 4.7i along a, 3.3 + 8.8i along b and 0.61 + 12i along c. Depending on the polarisation, it reflects 23% along a, 35% along b and 44% along c, a contrast of 21 points.", "Between 0.5 and 5 eV, a small sphere of it in water absorbs with its most prominent peak at 1.58 eV, where its cross-section for each volume is 22 μm² per μm³ and ε is −3.2 + 3.7i for the polarisation that absorbs most. By 5 eV that cross-section has risen further, to 69. The sphere's plasmon needs ε₁ near −3.5 and a small ε₂.", "From 3.66 eV to 5.21 eV, ε₁ is negative for one polarisation and positive for another, and that is the widest of several such stretches. But to count as hyperbolic it has to be larger in size than ε₂ in both, and no such range is 0.05 eV wide. Within that stretch it comes nearest at 4.48 eV, where ε is −0.52 + 8.0i along a, 1.4 + 6.0i along b and −1.9 + 4.6i along c."]}, "run_times": {"this_property": ["r²SCAN single point with independent-particle optics (10 atoms, 384 k-points, 146 bands, k·p interpolation between the k-points): 2.3 min on 4 vCPUs (Intel Xeon)."]}}